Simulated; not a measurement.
{"reaction": "[TiO(H₂O)₅]²⁺ + C₅H₈O₂ ⇌ [Ti(C₅H₇O₂)(OH)(H₂O)₃]²⁺ + 2 H₂O", "what": "Exchange of hydroxide, oxide or water for C₅H₈O₂, to give Ti(IV) with 1 × acetylacetonate, at a net charge of +2", "ligand": {"name": "acetylacetonate", "as_a_neutral_molecule": "C₅H₈O₂", "SMILES_without_its_movable_protons,_and_with_its_donors_numbered": "CC(=[O:1])[CH-:3]C(C)=[O:2]"}, "about": "An equilibrium in water at 25 °C and infinite dilution, of the sort that decides what wet etches, cleans and polishes dissolve and keep in solution. A complex here has one central atom, and is given in its lowest form found, with whatever number of bound waters that has. Ions and ligands are crossed to fill series, so many of these species would really precipitate, polymerise or react further, or form too slowly to be seen, and none of that is considered.", "series": ["Exchange of hydroxide, oxide or water for C₅H₈O₂, to give M(IV) with 1 × acetylacetonate, at a net charge of +2", "Exchange of hydroxide, oxide or water for L, with a charge of 0, to give Ti(IV) with 1 × L, at a net charge of +2", "Exchange of hydroxide, oxide or water for C₅H₈O₂, to give Ti(IV) with n × acetylacetonate, at a net charge of +2", "Exchange of hydroxide, oxide or water for C₅H₈O₂, to give Ti(IV) with 1 × acetylacetonate, at a net charge of q"], "method": {"solvent": "There are two models of the water, both inside a continuum. The fuller one gives each solute 12 explicit outer waters, beyond any that are bound to its centre. The other has no outer waters. The continuum has no hydrogen bonds, and hydrates small or highly charged ions too weakly, so without outer waters a reaction that neutralises charge is often too favourable by many powers of ten.", "structures": "The learned potential OrbMol-v2, with a cheap continuum and corrections from DFT, searched the number of bound waters, the donors, the protons' places, the shape and the conformation. The lowest forms were then relaxed in B3LYP-D4 by PySCF, in C-PCM water with SMD's radii, with def2-SVP on H to F, def2-TZVP on heavier atoms (less the main groups' f functions), and diffuse functions on N, chalcogens and halogens. They were ranked by their free energy in ωB97M-V, the main method, less 8 kJ/mol for each bound water, which is our estimate of its gain from outer waters. The lowest was given outer waters, as were any close second and any likely form with one or two more bound waters, which may last only among outer ones. The lowest of those was then taken, by that method and the potential's vibrations, or by DFT's own where those were in doubt. It's used in every method. The model with no outer waters uses the form from which that cluster was begun, which needn't be its own lowest. Except under its clusters, a species is described below as it is with no outer waters.", "outer_waters": "The learned potential searched about 250 arrangements of the outer waters on that form, and B3LYP-D4 relaxed the whole of the likeliest cluster in which the solute keeps its protons and ligands. Its vibrations are from one-sided differences of DFT's forces, less the potential's estimate of their anharmonic error. A solute X has the chemical potential of X(H₂O)₁₂, less that of (H₂O)₁₂ at a twelfth of the liquid's concentration. One minimum so stands for the liquid's many arrangements. Bound waters may come off as it relaxes, which leaves more than 12 outer ones, and those further ones are subtracted at water's own chemical potential. The solute's conformation isn't searched again among the waters, so it may keep an inner hydrogen bond that they would really open. A free ligand, or an ion with only water's ligands, usually has the mean of two or three independent searches. Any CCSD(T) value with outer waters is ωB97M-V's, plus what CCSD(T) changes in the reaction without them, in which each proton is for this counted as H₃O⁺ less H₂O. There is none if a species has another form among the waters.", "free_energies": "All methods share the terms for nuclear motion: a rigid rotor with B3LYP-D4's unscaled harmonic vibrations, from differences of its forces, with Grimme's free-rotor entropy for modes under about 100 cm⁻¹. Small imaginary wavenumbers, which waters' nearly free turns often give, count as real. The terms include the spin's multiplicity and the symmetry number, which for a complex and its clusters is that of its donors on the nearest ideal polyhedron, halved if it's chiral and its ligand isn't. A linear complex has the whole molecule's, if that is larger. Other forms, conformers and orbital degeneracy aren't counted. Solutes are at 1 mol/L, and water is the pure liquid.", "stand_ins": "So it searched again, with a closed-shell element standing in for the centre, for the outer waters of [TiO(H₂O)₅]²⁺, and for the outer waters of [Ti(C₅H₇O₂)(OH)(H₂O)₃]²⁺. DFT relaxed both results with the real element, and the second was taken if it was clearly lower or a new form.", "open_forms": "Where one of the free ligand's lowest forms was closed by a hydrogen bond from an acidic OH, its open conformers were searched too, and the lowest was also given outer waters, unless it lay far higher.", "energies": "Final energies are single points by PySCF, in the def2-TZVPD basis with density fitting, in SMD's continuum of water at 25 °C, with SMD18's radii for Br and I and at least 2 Å for each metal. Elements past Kr have def2's scalar-relativistic core potentials, and there is no other relativity, no spin–orbit coupling and no counterpoise correction. The second continuum is C-PCM, with 1.2 times the van der Waals radii (1.32 Å for H, and at least 2.4 Å for metals) and no surface tensions. The values in a vacuum are on the same structures. There most ions with two or more negative charges don't bind their last electrons, which only the basis holds in. CCSD(T) is a composite estimate of its basis limit in a vacuum, with ωB97M-V's solvation energy added: Hartree–Fock in quadruple zeta, MP2's correlation extrapolated from triple and quadruple zeta (both by PySCF), and Psi4's DLPNO-CCSD(T) less its local MP2 in triple zeta, with its normal cut-offs, but for a tight one on pairs and looser ones on triples. The bases are jun-cc-pV(n+d)Z for H, B to F and Al to Cl, cc-pwCVnZ for the d block, and aug-cc-pwCVnZ less its highest diffuse shell for the heavier p block, with core potentials from Cu on. The d block's outer cores and the heavier p block's d shells are correlated, and other cores are frozen. On 14 small reactions of ours, the local approximation was 0.014 eV (0.6% of their mean size) from canonical CCSD(T) on average, and at most 0.04 eV (3%), and bound every complex a little too weakly. The local approximation can err more for a metal's oxo ions than for other species. On seven such reactions it was within 0.04 eV of canonical CCSD(T) for four, and off by 1.0, 2.2 and 2.3 powers of ten for the rest, the last being for HMnO₄'s pKa with no outer waters, which it puts at −2.0 against the canonical −4.3 (about 50% off).", "water": "With outer waters, a water molecule's chemical potential is the step from (H₂O)₁₂ to (H₂O)₁₃, by the means of about 16 searches of each. Without them, it's that of one molecule in the continuum, at 55.34 mol/L.", "properties": "Charges, spins and Wiberg's bond orders are of ωB97M-V's orbitals in SMD, in intrinsic atomic orbitals that are built on the free atoms' Hartree–Fock orbitals. The frontier levels are that calculation's too, where the lowest empty one is often a diffuse state, and the dipole is about the centre of mass.", "tests": "Of 464 species that were searched again with twice the starts, 13 came out over 14 kJ/mol lower with outer waters, which is 2.5 powers of ten in a constant, and 13 as much higher. The largest fall was 25 kJ/mol. Of 925 searches of outer waters on ions that had several, 1 ended over 25 kJ/mol above their middle one, or the lower of two. Such a stray is left out, but wouldn't be noticed in a complex with a ligand, which nearly always has only one. In 189 reactions with no outer waters, ωB97M-V/def2-QZVPPD was 2.9 kJ/mol from the main method on average (4.2% of their free energies' mean size). In 189 reactions with no outer waters, ωB97M-V by Psi4 was 0.9 kJ/mol from the main method on average (1.3% of their free energies' mean size).", "runs": "The runs below include those on rival forms, whose warnings needn't apply to the forms that are used."}, "results": [{"model": "with 12 outer waters", "equation": "[TiO(H₂O)₅]²⁺ + C₅H₈O₂ ⇌ [Ti(C₅H₇O₂)(OH)(H₂O)₃]²⁺ + 2 H₂O", "known_error": "We found too few measured constants of this sort to check it. As a rough guide, this is the check of our binding constants. Against 553 binding constants that were measured, or follow from measured constants, ωB97M-V's values with 12 outer waters were 2.5 powers of ten off on average (50% of their mean size), with a mean error of +1.8.", "scatter": "Independent searches of one solute's outer waters scatter by about 6 kJ/mol, which here is a standard deviation of about 1.4 in the value.", "log₁₀ K of exchange": {"ωB97M-V": 3.9, "PBE0-D3(BJ)": 6.9, "r²SCAN-D4": 9.6}}, {"model": "with no outer waters", "equation": "[TiO(H₂O)₅]²⁺ + C₅H₈O₂ ⇌ [Ti(C₅H₇O₂)(OH)(H₂O)₃]²⁺ + 2 H₂O", "known_error": "We found too few measured constants of this sort to check it. As a rough guide, this is the check of our binding constants. Against 553 binding constants that were measured, or follow from measured constants, ωB97M-V's values with no outer waters were 9.3 powers of ten off on average (185% of their mean size), with a mean error of +9.3.", "log₁₀ K of exchange": {"ωB97M-V": 1.8, "PBE0-D3(BJ)": 5.6, "r²SCAN-D4": 7.6, "LC-ωPBE-D3(BJ)": 0.2}, "in_another_continuum": {"ωB97M-V in C-PCM": 3.3}}], "free_energy's_parts_kJ_per_mol": {"ωB97M-V energy in a vacuum": -130.0, "ωB97M-V SMD solvation": 125.2, "B3LYP-D4 nuclear motion, with spin and symmetry": -5.6, "total with no outer waters": -10.5, "ωB97M-V change to the model with outer waters": -12.1, "total with 12 outer waters": -22.5}, "species": [{"species": "[TiO(H₂O)₅]²⁺", "spin": "singlet", "coordination_number": 6, "shape": "octahedral", "opposite_each_other": ["H₂O and H₂O", "H₂O and H₂O", "H₂O and O"], "bonds_to_the_centre": [{"donor": "O", "B3LYP-D4_lengths_Å": [1.616], "ωB97M-V_bond_orders": [2.12]}, {"donor": "H₂O", "B3LYP-D4_lengths_Å": [2.069, 2.074, 2.078, 2.078, 2.309], "ωB97M-V_bond_orders": [0.4, 0.4, 0.39, 0.39, 0.18]}], "ωB97M-V_charges_e": {"Ti": 1.46, "H₂O, on average": 0.22, "O": -0.54}, "most_positive_proton": {"on": "O", "ωB97M-V_charge_e": 0.457, "B3LYP-D4_bond_length_Å": 0.972}, "ωB97M-V_levels_eV": {"highest filled": -12.238, "lowest empty": -0.121}, "ωB97M-V_dipole_D": 10.23, "ωB97M-V_SMD_solvation_energy_kJ_per_mol": -983.9, "CCSD_T1_diagnostic": 0.0226, "B3LYP-D4_zero_point_energy_kJ_per_mol": 331.2, "symmetry_number": 4, "searched": {"relaxations by the learned potential": 264, "constitutions ranked by DFT": 16, "forms that DFT began to relax": 6}, "other_forms": [{"form": "[Ti(OH)₂(H₂O)₄]²⁺", "spin": "singlet", "shape": "octahedral", "donors": {"H₂O": 4, "OH": 2}, "free_energy_above_it_with_no_outer_waters_kJ_per_mol": {"ωB97M-V": 10.5, "PBE0-D3(BJ)": 5.5, "r²SCAN-D4": -2.2, "LC-ωPBE-D3(BJ)": 15.5}}, {"form": "[TiO(H₂O)₆]²⁺", "spin": "singlet", "shape": "pentagonal bipyramidal", "donors": {"O": 1, "H₂O": 6}, "free_energy_above_it_with_no_outer_waters_kJ_per_mol": {"ωB97M-V": 32.3, "PBE0-D3(BJ)": 35.7, "r²SCAN-D4": 27.1, "LC-ωPBE-D3(BJ)": 39.4}}], "forms_compared_with_outer_waters": {"about": "Each is from its own search, and as DFT left it. Their free energies are by ωB97M-V and the learned potential's vibrations, and are unsure by about 10 kJ/mol. ", "forms": [{"form": "[TiO(H₂O)₅]²⁺", "spin": "singlet", "shape": "octahedral", "donors": {"H₂O": 5, "O": 1}, "free_energy_kJ_per_mol": 0}, {"form": "[Ti(OH)₂(H₂O)₄]²⁺", "spin": "singlet", "shape": "octahedral", "donors": {"H₂O": 4, "OH": 2}, "free_energy_kJ_per_mol": 2}, {"form": "[TiO(H₂O)₆]²⁺", "spin": "singlet", "shape": "pentagonal bipyramidal", "donors": {"H₂O": 6, "O": 1}, "free_energy_kJ_per_mol": 41}]}, "its_clusters_with_outer_waters": [{"hydrogen_bonds_given_to_the_outer_waters": 9, "hydrogen_bonds_taken_from_them": 2, "ωB97M-V_charge_on_them_e": 0.73, "B3LYP-D4_bonds_to_the_centre_Å": {"O": [1.625], "H₂O": [2.032, 2.038, 2.077, 2.08, 2.508]}, "ωB97M-V_chemical_potential_less_that_with_no_outer_waters_kJ_per_mol": -43.9}, {"hydrogen_bonds_given_to_the_outer_waters": 10, "hydrogen_bonds_taken_from_them": 2, "ωB97M-V_charge_on_them_e": 0.79, "B3LYP-D4_bonds_to_the_centre_Å": {"O": [1.629], "H₂O": [2.034, 2.04, 2.065, 2.065, 2.54]}, "ωB97M-V_chemical_potential_less_that_with_no_outer_waters_kJ_per_mol": -38.7}]}, {"species": "C₅H₈O₂", "spin": "singlet", "the_ligands'_movable_protons_are_on": {"C": 1}, "ωB97M-V_most_negative_donor's_charge_e": -0.54, "ωB97M-V_levels_eV": {"highest filled": -9.901, "lowest empty": 1.082}, "ωB97M-V_dipole_D": 7.4, "ωB97M-V_SMD_solvation_energy_kJ_per_mol": -44.2, "CCSD_T1_diagnostic": 0.0145, "B3LYP-D4_zero_point_energy_kJ_per_mol": 316.0, "symmetry_number": 1, "searched": {"relaxations by the learned potential": 352, "constitutions ranked by DFT": 4, "forms that DFT began to relax": 10}, "other_forms": [{"form": "C₅H₈O₂", "spin": "singlet", "the_ligands'_movable_protons_are_on": {"carbonyl O": 1}, "conformation": "closed by a hydrogen bond from an acidic OH to another of its oxygens", "free_energy_above_it_with_no_outer_waters_kJ_per_mol": {"ωB97M-V": 3.9, "PBE0-D3(BJ)": -8.3, "r²SCAN-D4": -13.5, "LC-ωPBE-D3(BJ)": 9.0}}], "forms_compared_with_outer_waters": {"about": "Each is from its own search, and as DFT left it. Their free energies are by ωB97M-V and the learned potential's vibrations, and are unsure by about 10 kJ/mol. ", "forms": [{"form": "C₅H₈O₂", "spin": "singlet", "the_ligands'_movable_protons_are_on": {"C": 1}, "free_energy_kJ_per_mol": 0}, {"form": "C₅H₈O₂", "spin": "singlet", "the_ligands'_movable_protons_are_on": {"carbonyl O": 1}, "conformation": "closed by a hydrogen bond from an acidic OH to another of its oxygens", "free_energy_kJ_per_mol": 12}]}, "its_clusters_with_outer_waters": [{"hydrogen_bonds_given_to_the_outer_waters": 0, "hydrogen_bonds_taken_from_them": 3, "ωB97M-V_charge_on_them_e": -0.15, "ωB97M-V_chemical_potential_less_that_with_no_outer_waters_kJ_per_mol": 18.3}, {"hydrogen_bonds_given_to_the_outer_waters": 0, "hydrogen_bonds_taken_from_them": 4, "ωB97M-V_charge_on_them_e": -0.21, "ωB97M-V_chemical_potential_less_that_with_no_outer_waters_kJ_per_mol": 12.7}, {"hydrogen_bonds_given_to_the_outer_waters": 0, "hydrogen_bonds_taken_from_them": 4, "ωB97M-V_charge_on_them_e": -0.19, "ωB97M-V_chemical_potential_less_that_with_no_outer_waters_kJ_per_mol": 14.8}]}, {"species": "[Ti(C₅H₇O₂)(OH)(H₂O)₃]²⁺", "spin": "singlet", "coordination_number": 6, "shape": "octahedral", "opposite_each_other": ["H₂O and OH", "H₂O and carbonyl O of C₅H₇O₂", "H₂O and carbonyl O of C₅H₇O₂"], "bonds_to_the_centre": [{"donor": "carbonyl O of C₅H₇O₂", "B3LYP-D4_lengths_Å": [1.907, 1.909], "ωB97M-V_bond_orders": [0.7, 0.69]}, {"donor": "OH", "B3LYP-D4_lengths_Å": [1.762], "ωB97M-V_bond_orders": [1.26]}, {"donor": "H₂O", "B3LYP-D4_lengths_Å": [2.087, 2.097, 2.108], "ωB97M-V_bond_orders": [0.38, 0.37, 0.35]}], "ωB97M-V_charges_e": {"Ti": 1.55, "C₅H₇O₂": -0.06, "H₂O, on average": 0.23, "OH": -0.18}, "most_positive_proton": {"on": "O", "ωB97M-V_charge_e": 0.457, "B3LYP-D4_bond_length_Å": 0.973}, "ωB97M-V_levels_eV": {"highest filled": -9.875, "lowest empty": -1.077}, "ωB97M-V_dipole_D": 10.35, "ωB97M-V_SMD_solvation_energy_kJ_per_mol": -841.3, "CCSD_T1_diagnostic": 0.0228, "B3LYP-D4_zero_point_energy_kJ_per_mol": 523.8, "symmetry_number": 1, "searched": {"relaxations by the learned potential": 220, "constitutions ranked by DFT": 32, "forms that DFT began to relax": 9}, "other_forms": [{"form": "[TiO(C₅H₈O₂)(H₂O)₃]²⁺", "spin": "singlet", "shape": "octahedral", "donors": {"carbonyl O of C₅H₈O₂": 2, "O": 1, "H₂O": 3}, "the_ligands'_movable_protons_are_on": {"C": 1}, "free_energy_above_it_with_no_outer_waters_kJ_per_mol": {"ωB97M-V": 7.2, "PBE0-D3(BJ)": 24.7, "r²SCAN-D4": 36.6, "LC-ωPBE-D3(BJ)": -5.5}}, {"form": "[Ti(C₅H₇O₂)(OH)(H₂O)₄]²⁺", "spin": "singlet", "shape": "pentagonal bipyramidal", "donors": {"carbonyl O of C₅H₇O₂": 2, "H₂O": 4, "OH": 1}, "free_energy_above_it_with_no_outer_waters_kJ_per_mol": {"ωB97M-V": 26.8, "PBE0-D3(BJ)": 31.4, "r²SCAN-D4": 24.1, "LC-ωPBE-D3(BJ)": 33.8}}], "B3LYP-D4_harmonic_wavenumbers_cm⁻¹": "43 64 84 94 105 110 135 159 162 164 186 192 220 224 242 253 257 269 299 308 326 343 354 381 394 422 436 453 505 548 570 630 651 666 671 694 774 827 968 972 1024 1026 1034 1052 1193 1306 1320 1352 1355 1411 1412 1423 1435 1549 1566 1577 1586 1589 3036 3037 3111 3112 3172 3173 3244 3720 3721 3727 3757 3800 3801 3805", "B3LYP-D4_atoms_Å": "Ti 0.000 0.000 0.000; C -1.866 -3.763 0.648; C -1.545 -2.528 -0.119; O -0.844 -1.635 0.511; C -1.988 -2.318 -1.429; C -1.758 -1.117 -2.108; C -2.304 -0.847 -3.467; O -1.071 -0.157 -1.570; H -2.393 -3.484 1.575; H -0.924 -4.253 0.948; H -2.478 -4.459 0.063; H -2.585 -3.090 -1.912; H -1.468 -0.632 -4.153; H -2.891 -1.692 -3.846; H -2.930 0.060 -3.428; O 1.152 1.500 -0.882; O -0.877 1.220 0.921; O 1.516 -1.125 -0.939; O 1.332 -0.172 1.610; H 0.843 2.421 -0.849; H 1.602 1.372 -1.735; H -0.653 1.981 1.484; H 1.382 -2.083 -1.044; H 2.461 -0.982 -0.760; H 1.908 -0.949 1.710; H 1.045 0.095 2.500", "forms_compared_with_outer_waters": {"about": "Each is from its own search, and as DFT left it. Their free energies are by ωB97M-V and the learned potential's vibrations, and are unsure by about 10 kJ/mol. ", "forms": [{"form": "[Ti(C₅H₇O₂)(OH)(H₂O)₃]²⁺", "spin": "singlet", "shape": "octahedral", "donors": {"carbonyl O of C₅H₇O₂": 2, "H₂O": 3, "OH": 1}, "free_energy_kJ_per_mol": 0}, {"form": "[TiO(C₅H₈O₂)(H₂O)₃]²⁺", "spin": "singlet", "shape": "octahedral", "donors": {"carbonyl O of C₅H₈O₂": 2, "O": 1, "H₂O": 3}, "the_ligands'_movable_protons_are_on": {"C": 1}, "free_energy_kJ_per_mol": 25}, {"form": "[Ti(C₅H₇O₂)(OH)(H₂O)₄]²⁺", "spin": "singlet", "shape": "pentagonal bipyramidal", "donors": {"carbonyl O of C₅H₇O₂": 2, "H₂O": 4, "OH": 1}, "free_energy_kJ_per_mol": 30}]}, "its_clusters_with_outer_waters": [{"hydrogen_bonds_given_to_the_outer_waters": 7, "hydrogen_bonds_taken_from_them": 2, "ωB97M-V_charge_on_them_e": 0.64, "B3LYP-D4_bonds_to_the_centre_Å": {"carbonyl O of C₅H₇O₂": [1.941, 1.973], "OH": [1.746], "H₂O": [2.032, 2.045, 2.132]}, "ωB97M-V_chemical_potential_less_that_with_no_outer_waters_kJ_per_mol": -56.2}], "the_first_cluster's_B3LYP-D4_atoms_Å": "Ti 0.000 0.000 0.000; C -1.333 -3.982 0.963; C -1.240 -2.727 0.158; O -0.604 -1.741 0.704; C -1.823 -2.635 -1.113; C -1.823 -1.454 -1.864; C -2.531 -1.350 -3.174; O -1.228 -0.383 -1.454; H -1.702 -3.746 1.973; H -0.321 -4.404 1.078; H -1.984 -4.725 0.486; H -2.354 -3.501 -1.504; H -1.803 -1.072 -3.954; H -3.028 -2.289 -3.448; H -3.273 -0.537 -3.120; O 0.833 1.508 -1.102; O -0.980 1.088 0.952; O 1.465 -1.198 -0.982; O 1.455 0.144 1.411; H 0.918 2.408 -0.649; H 1.691 1.318 -1.568; H -0.764 1.857 1.596; H 1.863 -1.959 -0.478; H 2.192 -0.730 -1.462; H 2.338 -0.336 1.410; H 1.260 0.437 2.350; O -0.232 3.011 2.473; H 0.406 2.524 3.033; H 0.301 3.436 1.760; O 3.852 -0.943 1.503; H 4.390 -0.422 0.863; H 3.701 -1.827 1.107; O 3.120 0.566 -2.131; H 3.418 0.618 -3.051; H 3.912 0.715 -1.553; O 3.763 0.041 4.080; H 3.876 -0.423 3.216; H 4.138 -0.542 4.757; O 4.450 2.688 3.684; H 3.952 3.226 4.318; H 4.262 1.753 3.938; O 2.554 -3.153 0.522; H 2.045 -3.166 1.370; H 2.669 -4.075 0.248; O 1.206 0.976 3.889; H 2.104 0.649 4.144; H 0.577 0.488 4.442; O 3.372 2.534 1.192; H 2.725 1.812 1.287; H 3.734 2.672 2.105; O 4.985 0.891 -0.218; H 5.914 1.147 -0.322; H 4.541 1.618 0.292; O 1.157 3.758 0.207; H 1.172 4.622 -0.274; H 2.071 3.584 0.533; O 1.114 -2.682 2.817; H 1.624 -1.979 3.249; H 0.455 -2.208 2.271; O 1.078 6.128 -1.167; H 1.864 6.300 -1.710; H 1.007 6.905 -0.590"}], "run_times": ["a search by a learned potential (OrbMol-v2, with a cheap continuum), with single points by B3LYP-D4 in C-PCM water in PySCF, 3 runs (3 to 20 atoms): 18 to 187 s each on 8 vCPUs (AMD EPYC, Intel Xeon).", "relaxation of the likeliest forms by B3LYP-D4 in C-PCM water, in PySCF, 2 runs (17 to 20 atoms): 244 to 337 s each on 8 vCPUs (AMD EPYC).", "a search by a learned potential (OrbMol-v2, with a cheap continuum), with single points and forces by B3LYP-D4 in C-PCM water in PySCF, 2 runs (15 to 20 atoms): 174 to 188 s each on 8 vCPUs (AMD EPYC, Intel Xeon).", "relaxation of the likeliest forms by B3LYP-D4 in C-PCM water, in PySCF, 3 runs (3 to 15 atoms): 17 to 230 s each on 4 vCPUs (AMD EPYC).", "vibrations by B3LYP-D4 in C-PCM water, in PySCF, 3 runs (3 to 15 atoms): 5 to 261 s each on 4 vCPUs (AMD EPYC).", "def2-TZVPD single points in PySCF, in four functionals in SMD water, and in ωB97M-V also in C-PCM and a vacuum, 14 runs (3 to 26 atoms): 11 to 2,134 s each on 4 vCPUs (AMD EPYC, Intel Xeon).", "vibrations by B3LYP-D4 in C-PCM water, in PySCF, 7 runs (17 to 29 atoms): 204 to 1,392 s each on 16 vCPUs (AMD EPYC, Intel Xeon).", "a search for forms with more bound waters by a learned potential (OrbMol-v2, with a cheap continuum), with single points by B3LYP-D4 in C-PCM water in PySCF, 2 runs (20 to 29 atoms): 55 to 114 s each on 8 vCPUs (AMD EPYC).", "a search of outer waters by a learned potential (OrbMol-v2, with a cheap continuum), 15 runs (51 to 65 atoms): 573 to 2,549 s each on 32 vCPUs (AMD EPYC, Intel Xeon).", "relaxation with outer waters by B3LYP-D4 in C-PCM water, in PySCF, 22 runs (51 to 62 atoms): 490 to 2,194 s each on 16 vCPUs (AMD EPYC, Intel Xeon).", "a search of outer waters by a learned potential (OrbMol-v2, with a cheap continuum), with a closed-shell stand-in for the centre, 9 runs (53 to 65 atoms): 1,383 to 2,766 s each on 32 vCPUs (AMD EPYC).", "def2-TZVPD single points in PySCF, in three functionals in SMD water, 12 runs (51 to 56 atoms): 824 to 1,744 s each on 16 vCPUs (AMD EPYC, Intel Xeon).", "vibrations with outer waters by B3LYP-D4 in C-PCM water, in PySCF, 13 runs (51 to 62 atoms): 1,155 to 2,897 s each on 32 vCPUs (AMD EPYC, Intel Xeon).", "a search by a learned potential (OrbMol-v2, with a cheap continuum), with single points and forces by B3LYP-D4 in C-PCM water in PySCF (32 atoms): 928 s on 16 vCPUs (AMD EPYC).", "relaxation of the likeliest forms by B3LYP-D4 in C-PCM water, in PySCF (32 atoms): 1,150 s on 16 vCPUs (AMD EPYC).", "def2-TZVPD single points in PySCF, in four functionals in SMD water, and in ωB97M-V also in C-PCM and a vacuum (29 atoms): 897 s on 8 vCPUs (AMD EPYC).", "def2-TZVPD single points in PySCF, in three functionals in SMD water, 3 runs (62 to 65 atoms): 1,201 to 1,572 s each on 32 vCPUs (AMD EPYC, Intel Xeon).", "relaxation with outer waters by B3LYP-D4 in C-PCM water, in PySCF, 2 runs (65 atoms): 826 to 846 s each on 32 vCPUs (AMD EPYC)."]}